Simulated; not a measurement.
{"formula": "Sr12Ag6In", "space_group": "Im-3", "property": "Bader charges", "method": {"name": "r²SCAN, with Bader's analysis of the density", "program": "our DFT code", "known_error": "In our tests on over 100 crystals, our DFT code's and VASP's mean charges of an element differed by 0.01 e in the median, and by about 0.3 e at most, in perchlorates, where our DFT code's match a calculation with all the electrons."}, "notes": ["A Bader charge is not an oxidation state: in a salt it's usually smaller, and in an alloy it also counts how the atoms share the space.", "Our own script averages the atoms' charges, and gives any maximum of the density on a bond between two like atoms of a non-metal or metalloid to those atoms.", "Electrons between the atoms, as in an electride, count as an atom's unless the density has a maximum there."], "structure": {"cell": {"a": 11.244}, "sites": [["Sr", "24g", 0, 0.1811, 0.2955], ["Ag", "12e", 0.1232, 0, 0.5], ["In", "2a", 0, 0, 0]], "relaxed_in": "r²SCAN", "starting_structure": "a calculated one from the Alexandria database"}, "values": {"mean_charges_e": {"Sr": 1.11, "Ag": -1.57, "In": -2.86}, "mean_basin_volumes_Å3": {"Sr": 28.0, "Ag": 45.4, "In": 79.4}, "electrons_outside_the_atoms_per_formula_unit": 1.0}, "ground_state": {"method": "r²SCAN", "program": "our DFT code", "energy_above_hull_meV_per_atom": 39, "magnetic_order": "none"}, "notes_on_the_results": {"notes": ["The density has maxima away from the nuclei, whose 1.00 electrons per formula unit belong to no atom.", "The basins leave out 3% of the cell, where the density is under 0.001 electrons per bohr³ or belongs to no atom."]}, "run_times": {"this_property": ["Our DFT code, r²SCAN single point with Bader charges (19 atoms, 5×5×5 k-mesh): 57 s on 4 vCPUs (Intel Xeon)."]}}